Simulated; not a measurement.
{"formula": "ScAlN2", "space_group": "Pmc2_1", "property": "point defect", "of": {"defect": "Zr on Sc's site"}, "method": {"name": "r²SCAN supercell at one k-point, searched from several starting structures in PBEsol, corrected for its size, and set against HSE06's band edges", "program": "VASP 6.6.1, with our DFT code for the band edges and the permittivity, and pydefect 0.10.1 for the correction", "known_error": "Twenty donors' levels were 0.15 eV from measured ones on average, but the seven deeper than 0.1 eV were 0.4 off and the worst 1.4; formation energies were 0.5 eV off for Schottky and Frenkel pairs, nearly all in halides, and a like calculation of neutral oxygen vacancies was 0.8 eV off."}, "notes": ["Charges from +1 to −1 were calculated, in a supercell of 64 atoms whose images lie 9.9 Å apart. There, at one mean-value k-point, away from Γ, VASP relaxed nine defect structures with PBEsol, and then, with r²SCAN, the best at each charge that the defect held. A relaxation stops, often at its first step in the second functional, once it is predicted to gain under 4 meV more in the first or 8 meV in the second, and that gain is counted. One that runs out of steps may have up to 50 meV left. The size correction (after Kumagai and Oba) uses a static permittivity of 9.8 to 15.4 by axis.", "Where Zr has a partly filled d or f shell, its levels are less sure, since r²SCAN misplaces such a shell.", "Each charge's spin was chosen in PBEsol, at a k-point that splits degenerate levels, so a higher one may be the true one. Only the nearest neighbours are listed, so longer bonds may be left out. HSE06 often makes so wide a gap too narrow, by a few tenths of an eV or, in the widest, by over 2 eV, so levels may lie further from one edge or both than is given, and one just inside the true gap may be missed. The edges' error also passes into the formation energies of charged states, and of those with a shallow or localised carrier.", "The remaining notes are on the crystal's structure and ground state.", "The gap in r²SCAN is typically 20 to 30% too narrow, by our tests."], "caution": "Some of these results are doubtful; see the notes after them.", "values": {"host_band_gap_eV": 4.22, "stable_charges": null, "transition_levels": [{"charges": "+1/0", "above_valence_band_eV": null, "below_conduction_band_eV": null}, {"charges": "0/-1", "above_valence_band_eV": null, "below_conduction_band_eV": null}], "formation_energy_with_fermi_level_at_valence_band_top_eV": {"+1": -2.08, "0": null, "-1": 5.58}, "formation_energy_with_fermi_level_in_mid_gap_eV": 0.04, "growth_for_these_energies": {"favours_the_defect": "most", "chemical_potentials_from_elements_at_0_K_eV": {"Zr": -3.31, "Sc": -3.33}, "in_equilibrium_with": ["the phases into which the crystal would decompose, in its place", "solid AlN from the Materials Project", "solid Sc₅ZrN₆ from Alexandria"]}, "unpaired_electrons": {"+1": 0, "0": 1, "-1": 2}}, "structure": {"cell": {"a": 3.323, "b": 5.904, "c": 4.952}, "sites": [["Sc", "2a", 0, 0.1755, 0], ["Al", "2b", 0.5, 0.3403, 0.4814], ["N", "2a", 0, 0.1831, 0.5643], ["N", "2b", 0.5, 0.3594, 0.1015]], "relaxed_in": "r²SCAN", "starting_structure": "an ordered model of a disordered alloy, made by putting other elements into a structure from the Materials Project or the Crystallography Open Database and relaxing it with the learned potential PET-OMat"}, "ground_state": {"method": "r²SCAN", "program": "our DFT code", "energy_above_hull_meV_per_atom": 197, "magnetic_order": "none"}, "notes_on_the_results": {"notes": ["Aligned by the mean electrostatic potential, HSE06's valence-band top lies 0.62 eV below r²SCAN's, and its conduction-band bottom 0.20 eV above r²SCAN's, whose gap is 3.41 eV with the supercell's settings. Unless it is said below, a deep level stays put while those edges move, so its depth changes by that edge's shift.", "The charges' crossing (+1/−1) lies 3.83 eV above the valence-band top.", "At a charge of +1, it has 4 N at 2.05 to 2.13 Å, where Sc had 4 N at 2.05 to 2.16 Å. At a charge of −1, with two unpaired electrons and 55% of the atoms' spin on one Zr and one Sc, it has 4 N at 2.10 to 2.25 Å, where Sc had 4 N at 2.05 to 2.16 Å. At a charge of 0 the defect has the localised electron. 32% of its orbital is on one Zr, with 41% in all on three Sc, up to 4.8 Å away. The Zr's 5 bonds to N, of 2.05 to 2.69 Å, change by between −0.06 and +0.07 Å.", "These energies put the crystal 197 meV per atom above its competing phases of other formulas, so it is taken as level with them, which narrows the chemical potentials' range or fixes them.", "The following capture's numbers are only for information, and aren't settled, since the energy of one of its two charges isn't. At a charge of 0 the defect can capture a hole from the valence-band top, which frees 3.63 eV. The atoms then move, by 1.1 amu^½ Å in mass-weighted distance, and give 0.46 eV to phonons, so the emission peaks at 3.17 eV. Of that relaxation, 0.20 eV is the correction for the cell's size, mostly for the ions' polarisation beyond it. The motion and its forces are only those within the cell. By the forces that set off that motion, the phonons' mean energy is 75 meV, and so the Huang–Rhys factor is 6.1. That makes the band 0.43 eV wide at half its height in the cold, and 0.46 eV at 300 K. The two states' parabolas cross 5.5 eV up, which is the classical barrier to capture without light. Any error in HSE06's gap passes into these energies.", "At a charge of 0 the electron is loosely trapped. In our tests such ones came out up to 1.1 eV deeper than in HSE06, so that charge's energy and levels aren't settled.", "These numbers aren't settled, and are only for information. The charges that came out stable are +1, 0 and −1. With the Fermi level at the valence-band top, the formation energy came out at 1.55 eV at a charge of 0. A localised carrier's energy is from an orbital of the distorted cell without it, and moves with its band edge from r²SCAN to HSE06. Counted from the valence-band top, the runs put the level (+1/0) at 3.62 eV and the level (0/−1) at 4.03 eV.", "N₂ is taken as no richer than at 1000 K and 1 bar, and all else is at 0 K. With the Fermi level less than 2.08 eV above the valence-band top its energy is below zero, so it would form until it had pushed the Fermi level back. No growth is in equilibrium with so unstable a crystal. Its own atoms' chemical potentials are on average 0.20 eV higher than those that are used, and one element's may be several times that, which would shift the formation energies, but not the levels.", "The remaining notes are on the crystal's structure and ground state.", "Another structure of this formula, one from the Materials Project in space group Pna2_1, lies 20 meV per atom below the crystal."]}, "run_times": {"this_property": ["Our DFT code, r²SCAN single point (8 atoms, 90 k-points): 6 s on 4 vCPUs (Intel Xeon).", "Our DFT code, HSE06 single point with band energies (8 atoms, 64 k-points, bands at 2 k-points): 16 s on 16 vCPUs (AMD EPYC).", "Our DFT code, r²SCAN single point with band energies (8 atoms, 250 k-points, bands at 4 k-points): 10 s on 4 vCPUs (Intel Xeon).", "Our DFT code, r²SCAN DFPT Γ-point phonons, permittivity and Born charges with their ground state (8 atoms, 90 k-points, further k-points of its own for the field's response): 10 s on 16 vCPUs (AMD EPYC).", "pydefect, finite-size charge corrections, 14 runs: 2 to 4 s each on 4 vCPUs (Intel Xeon), summing to 36 s.", "Its runs, timed or not, include those on the perfect crystal, and any on an element, but not those behind its hull of competing phases."]}}